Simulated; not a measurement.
{"material": "P6₃/mcm Nb₅N₆(0001) on R-3m PtCoO₂(0001)", "family": "joints between two conductors", "design": {"substrate": "PtCoO2", "film": "Nb5N6", "fit": 1}, "method": "One abrupt interface between two stoichiometric slabs in vacuum, at 0 K, with the film strained to the substrate. Indices are on the axes of each space group's standard setting. Each crystal was relaxed beforehand in r²SCAN+rVV10 in VASP. The learned potential PET-MAD ranked its faces and endings, and with D3 chose the arrangement, and but for magnetic metals and some other magnets set the film's thinning and inner displacements and each slab's far face, which DFT holds as they are. r²SCAN+rVV10 in our DFT code (PAW, 480 eV, dipole correction) relaxed up to 6 Å on each side of the interface, and the same atoms of each slab alone, for up to three pairs of endings. The values are those of the pair with the highest work of separation less the cost of its two cuts, which is the potential's less what the bare slabs gain in DFT.", "check_against_measurements": {"summary": "The works were compared with published values for 30 pairs. The 6 pairs of solid elements, whose values rest on estimated surface energies, were 0.27 J/m² off (root mean square), but the 24 of a metal on a carbide, nitride or boride, mostly measured as liquid drops and then raised by 28% (the median by which the solid metals' calculated surface energies exceed their liquids' measured surface tensions), were 1.3 J/m² too high on average, and their differences hardly beat predicting none (1.15 against 1.26 J/m²). The work functions of 41 faces, nearly all of elements, were 0.31 eV off, and 0.11 eV too low on average. Works between other compounds, and the distance, are unchecked. About a fifth of the library was added after this comparison: most of its magnets, ordered alloys and semimetals, every crystal of over 24 atoms, and those with Pr, Nd or a noble gas.", "properties": {"work of separation": {"bar": "missed, with an error in a change of 1.18 J/m², against a bar of 0.45 and 1.44 for predicting no change", "least_change_taken_as_resolved": "1.45 J/m²"}, "contact potential": {"bar": "missed, with an error in a change of 0.41 eV, against a bar of 0.30 and 0.82 for predicting no change", "least_change_taken_as_resolved": "0.45 eV"}}}, "warnings": ["Nothing tests how far the two crystals would react in time, or whether this interface could be grown. Other faces, endings or oxygen contents can give very different values."], "substrate": {"formula": "PtCoO2", "space_group": "R-3m", "lattice_lengths_A": [2.815, 2.815, 17.819], "face": "(0001)", "cells_in_the_ending": 1, "outer_planes_before_relaxing": "O, Co at 1.0 Å, O at 1.9 Å", "on_the_relaxed_bare_face": "each element's outermost atom lies at a depth of 0.0 Å for O, 0.9 Å for Co and 3.9 Å for Pt", "bare_work_function_eV": 7.89}, "film": {"formula": "Nb5N6", "space_group": "P6_3/mcm", "lattice_lengths_A": [5.2, 5.2, 10.387], "face": "(0001)", "cells_in_the_ending": 1, "outer_planes_before_relaxing": "Nb, N₃ at 1.3 Å, Nb₃ at 2.6 Å (the cut goes through a plane of Nb₂, and leaves it partly filled, with Nb)", "on_the_relaxed_bare_face": "each element's outermost atom lies at a depth of 0.0 Å for Nb and 0.9 Å for N", "note": "The lattice lengths are the unstrained crystal's, and the bare levels the strained film's.", "bare_work_function_eV": 3.55}, "fit": "4 cells of Nb₅N₆(0001) on 13 of PtCoO₂(0001), with [2-1-10] along [52-70], in 89.2 Å² and 236 atoms; the film is strained by −2.4% and −2.4% in the plane and +1.8% along its normal", "values": {"work_of_separation_J_per_m2": 4.39, "shortest_distance_across_A": 1.99, "contact_potential_eV": -4.34}, "standard_errors": {}, "definitions": {"work_of_separation_J_per_m2": "The energy to part the interface into two relaxed slabs, with the film still strained.", "shortest_distance_across_A": "The shortest distance between an atom of the substrate and one of the film.", "contact_potential_eV": "The film's work function less the substrate's, on the bare faces that join."}, "search": ["the learned potential PET-MAD, with D3's dispersion, relaxed 64 placings of 2 pairs of endings, and has a work of separation of 4.19 J/m² for this one", "PtCoO₂ ends, before relaxing and in one cell of its face, in O, Co at 1.0 Å, O at 1.9 Å", "Nb₅N₆ ends, before relaxing and in one cell of its face, in Nb, N₃ at 1.3 Å, Nb₃ at 2.6 Å (the cut goes through a plane of Nb₂, and leaves it partly filled, with Nb)"], "other_endings": ["in the same DFT with PtCoO₂ ending in Pt, O at 2.0 Å, Co at 3.0 Å, which ranks 0.71 J/m² behind: contact potential −1.71 eV and work of separation 3.67 J/m², with a bare work function of 5.26 eV for PtCoO₂ and Nb–Pt nearest across (its joined cell's furthest atom, of Nb, moved 0.32 Å)"], "bonding": "shortest distance across 1.99 Å (Nb–O, the film's atom first); contacts within 1.17 times their covalent radii and 0.7 Å of both atoms' shortest: Nb–O 13.4 per nm² at 1.99–2.64 Å", "structure": {"cell_A": [[-2.815, 9.753, 0.0], [-7.038, -7.315, 0.0], [0.0, 0.0, 40.32]], "symbols": "Pt O Co O Pt O Co O Pt O Co O Pt O Co O Pt O Co O Pt O Co O Pt O Co O Pt O Co O Pt O Co O Pt O Co O Pt O Co O Pt O Co O Pt O Co O Pt O Co O Pt O Co O Pt O Co O Pt O Co O Pt O Co O Pt O Co O Pt O Co O Pt O Co O Pt O Co O Pt O Co O Pt O Co O Pt O Co O Pt O Co O Nb N N N Nb Nb Nb N N N Nb Nb N N N Nb Nb Nb N N N Nb Nb N N N Nb Nb Nb N N N Nb Nb N N N Nb Nb Nb N N N Nb Nb N N N Nb Nb Nb N N N Nb Nb N N N Nb Nb Nb N N N Nb Nb N N N Nb Nb Nb N N N Nb Nb N N N Nb Nb Nb N N N Nb Nb N N N Nb Nb Nb N N N Nb Nb N N N Nb Nb Nb N N N Nb Nb N N N Nb Nb Nb N N N Nb Nb N N N Nb Nb Nb N N N Nb", "substrate_atoms": 104, "positions_from_the_learned_potential_A": [[-7.03, -2.41, 6.72], [-7.04, -2.44, 8.82], [-4.22, -4.06, 9.76], [-5.63, -3.25, 10.72], [-5.66, -3.26, 12.72], [-5.71, -3.26, 14.73], [-5.63, -4.88, 15.73], [-4.27, -3.96, 16.69], [-8.44, 0.02, 6.72], [-8.44, 0.0, 8.82], [-5.63, -1.62, 9.76], [-7.04, -0.81, 10.72], [-7.05, -0.82, 12.72], [-7.06, -0.83, 14.72], [-7.09, -2.46, 15.71], [-5.67, -1.6, 16.61], [-7.03, -7.29, 6.72], [-7.04, -7.31, 8.82], [-7.04, 0.81, 9.76], [-8.44, 1.63, 10.72], [-8.44, 1.62, 12.72], [-8.43, 1.62, 14.72], [-8.43, 0.0, 15.68], [-6.99, 0.89, 16.64], [-5.63, 0.02, 6.72], [-5.63, 0.0, 8.82], [-2.81, -1.62, 9.76], [-4.22, -0.81, 10.72], [-4.22, -0.81, 12.71], [-4.24, -0.8, 14.68], [-4.25, -2.43, 15.62], [-2.91, -1.62, 16.64], [-7.03, 2.46, 6.72], [-7.04, 2.44, 8.82], [-4.22, 0.81, 9.76], [-5.63, 1.63, 10.72], [-5.63, 1.63, 12.71], [-5.62, 1.63, 14.68], [-5.63, 0.04, 15.66], [-4.23, 0.82, 16.59], [-5.63, -4.85, 6.72], [-5.63, -4.87, 8.82], [-5.63, 3.25, 9.76], [-7.04, 4.07, 10.72], [-7.03, 4.1, 12.72], [-7.02, 4.13, 14.73], [-7.02, 2.46, 15.62], [-5.6, 3.27, 16.6], [-4.22, 2.46, 6.72], [-4.22, 2.44, 8.82], [-1.41, 0.81, 9.76], [-2.81, 1.63, 10.72], [-2.82, 1.62, 12.71], [-2.82, 1.61, 14.68], [-2.85, -0.02, 15.66], [-1.41, 0.77, 16.6], [-5.63, 4.9, 6.72], [-5.63, 4.88, 8.82], [-2.81, 3.25, 9.76], [-4.22, 4.07, 10.72], [-4.23, 4.08, 12.72], [-4.23, 4.09, 14.72], [-4.19, 2.42, 15.66], [-2.78, 3.17, 16.63], [-4.22, -2.41, 6.72], [-4.22, -2.44, 8.82], [-4.22, 5.69, 9.76], [-5.63, 6.5, 10.72], [-5.63, 6.51, 12.72], [-5.64, 6.52, 14.72], [-5.63, 4.94, 15.71], [-4.15, 5.75, 16.69], [-1.4, 2.46, 6.72], [-1.41, 2.44, 8.82], [-8.44, 3.25, 9.76], [-7.04, -5.69, 10.72], [-7.02, -5.71, 12.72], [-6.99, -5.74, 14.73], [-9.81, 2.41, 15.71], [-8.34, 3.24, 16.69], [-2.81, 4.9, 6.72], [-2.81, 4.88, 8.82], [-7.04, -4.06, 9.76], [-1.41, 4.07, 10.72], [-1.41, 4.06, 12.72], [-1.42, 4.05, 14.72], [-1.4, 2.41, 15.62], [-7.11, -4.15, 16.69], [-4.22, 7.34, 6.72], [-4.22, 7.32, 8.82], [-8.44, -1.62, 9.76], [-2.81, 6.5, 10.72], [-2.82, 6.5, 12.72], [-2.82, 6.5, 14.72], [-2.82, 4.86, 15.68], [-8.53, -1.59, 16.69], [-2.81, 0.02, 6.72], [-2.81, 0.0, 8.82], [-2.81, 8.13, 9.76], [-1.41, -0.81, 10.72], [-1.4, -0.81, 12.72], [-1.39, -0.81, 14.72], [-4.24, 7.33, 15.68], [-2.8, 8.04, 16.69], [-2.81, 6.5, 33.6], [-3.96, 5.32, 32.67], [-3.25, 8.09, 32.68], [-8.25, -1.22, 32.67], [-8.0, 3.27, 31.3], [-2.34, 4.83, 31.3], [-8.64, 0.42, 31.3], [-8.22, -1.23, 29.97], [-3.98, 5.3, 29.97], [-3.26, 8.12, 29.97], [-9.14, 2.03, 28.67], [-2.81, 6.5, 28.67], [-2.32, 4.9, 27.37], [-7.96, 3.23, 27.37], [-8.7, 0.41, 27.37], [-3.97, 5.24, 26.02], [-8.17, -1.19, 26.02], [-3.32, 8.14, 26.02], [-7.96, 3.23, 24.67], [-8.7, 0.41, 24.68], [-2.32, 4.9, 24.68], [-2.81, 6.5, 23.38], [-9.15, 2.03, 23.37], [-3.99, 5.29, 22.09], [-3.27, 8.13, 22.09], [-8.21, -1.23, 22.09], [-8.01, 3.27, 20.76], [-2.35, 4.86, 20.75], [-8.65, 0.41, 20.75], [-8.28, -1.19, 19.42], [-3.92, 5.35, 19.42], [-3.25, 8.05, 19.42], [-2.81, 6.5, 18.26], [-1.4, 1.62, 33.6], [-2.55, 0.45, 32.67], [-1.85, 3.21, 32.68], [-6.84, -6.09, 32.67], [-6.59, -1.6, 31.3], [-0.93, -0.04, 31.3], [-7.23, -4.45, 31.3], [-6.81, -6.1, 29.97], [-2.57, 0.43, 29.97], [-1.85, 3.24, 29.97], [-7.73, -2.85, 28.67], [-1.4, 1.62, 28.67], [-0.91, 0.02, 27.37], [-6.55, -1.65, 27.37], [-7.29, -4.46, 27.37], [-2.56, 0.37, 26.02], [-6.77, -6.06, 26.02], [-1.91, 3.26, 26.02], [-6.55, -1.65, 24.67], [-7.29, -4.46, 24.68], [-0.92, 0.02, 24.68], [-1.4, 1.63, 23.37], [-7.73, -2.84, 23.37], [-2.57, 0.45, 22.06], [-1.85, 3.24, 22.1], [-6.83, -6.1, 22.08], [-6.57, -1.6, 20.7], [-0.94, -0.02, 20.7], [-7.22, -4.44, 20.76], [-6.88, -6.05, 19.39], [-2.52, 0.52, 19.38], [-1.84, 3.27, 19.47], [-1.39, 1.76, 18.34], [-4.92, -2.03, 33.6], [-6.07, -3.21, 32.67], [-5.37, -0.45, 32.68], [-3.32, -2.44, 32.67], [-3.07, 2.06, 31.3], [-4.45, -3.7, 31.3], [-3.71, -0.8, 31.3], [-3.29, -2.45, 29.97], [-6.09, -3.23, 29.97], [-5.37, -0.42, 29.97], [-4.21, 0.81, 28.67], [-4.92, -2.03, 28.67], [-4.43, -3.64, 27.37], [-3.03, 2.01, 27.37], [-3.77, -0.81, 27.37], [-6.08, -3.29, 26.02], [-3.25, -2.41, 26.02], [-5.43, -0.39, 26.02], [-3.03, 2.01, 24.67], [-3.77, -0.81, 24.68], [-4.43, -3.64, 24.68], [-4.91, -2.03, 23.37], [-4.21, 0.81, 23.36], [-6.08, -3.22, 22.08], [-5.36, -0.42, 22.06], [-3.29, -2.45, 22.1], [-3.08, 2.07, 20.72], [-4.44, -3.71, 20.76], [-3.69, -0.8, 20.72], [-3.27, -2.47, 19.47], [-6.01, -3.2, 19.39], [-5.31, -0.51, 19.37], [-4.81, -2.1, 18.34], [-6.33, 2.84, 33.6], [-7.47, 1.67, 32.67], [-6.77, 4.43, 32.68], [-4.73, 2.44, 32.67], [-4.48, 6.93, 31.3], [-5.86, 1.18, 31.3], [-5.12, 4.08, 31.3], [-4.7, 2.43, 29.97], [-7.5, 1.65, 29.97], [-6.78, 4.46, 29.97], [-5.62, 5.69, 28.67], [-6.33, 2.84, 28.67], [-5.84, 1.24, 27.37], [-4.44, 6.89, 27.37], [-5.18, 4.07, 27.37], [-7.49, 1.59, 26.02], [-4.65, 2.47, 26.02], [-6.84, 4.48, 26.02], [-4.44, 6.89, 24.67], [-5.18, 4.07, 24.68], [-5.84, 1.24, 24.68], [-6.32, 2.84, 23.37], [-5.62, 5.68, 23.37], [-7.5, 1.65, 22.1], [-6.77, 4.45, 22.08], [-4.71, 2.42, 22.06], [-4.46, 6.93, 20.75], [-5.87, 1.17, 20.72], [-5.13, 4.06, 20.7], [-4.81, 2.43, 19.38], [-7.53, 1.64, 19.47], [-6.79, 4.38, 19.39], [-6.44, 2.79, 18.34]], "relaxed_positions_A": [[-7.03, -2.41, 6.72], [-7.04, -2.44, 8.82], [-4.22, -4.06, 9.76], [-5.63, -3.25, 10.72], [-5.66, -3.25, 12.72], [-5.7, -3.26, 14.72], [-5.63, -4.88, 15.73], [-4.26, -3.97, 16.69], [-8.44, 0.02, 6.72], [-8.44, 0.0, 8.82], [-5.63, -1.62, 9.76], [-7.04, -0.81, 10.72], [-7.05, -0.82, 12.73], [-7.05, -0.83, 14.72], [-7.08, -2.46, 15.71], [-5.65, -1.61, 16.61], [-7.03, -7.29, 6.72], [-7.04, -7.31, 8.82], [-7.04, 0.81, 9.76], [-8.44, 1.63, 10.72], [-8.44, 1.63, 12.72], [-8.44, 1.62, 14.71], [-8.43, 0.01, 15.69], [-6.99, 0.89, 16.64], [-5.63, 0.02, 6.72], [-5.63, 0.0, 8.82], [-2.81, -1.62, 9.76], [-4.22, -0.81, 10.72], [-4.22, -0.81, 12.71], [-4.24, -0.8, 14.68], [-4.24, -2.43, 15.61], [-2.91, -1.62, 16.65], [-7.03, 2.46, 6.72], [-7.04, 2.44, 8.82], [-4.22, 0.81, 9.76], [-5.63, 1.63, 10.72], [-5.62, 1.63, 12.71], [-5.61, 1.63, 14.68], [-5.63, 0.04, 15.66], [-4.22, 0.81, 16.6], [-5.63, -4.85, 6.72], [-5.63, -4.87, 8.82], [-5.63, 3.25, 9.76], [-7.04, 4.07, 10.72], [-7.02, 4.1, 12.72], [-7.02, 4.13, 14.72], [-7.03, 2.45, 15.61], [-5.61, 3.26, 16.61], [-4.22, 2.46, 6.72], [-4.22, 2.44, 8.82], [-1.41, 0.81, 9.76], [-2.81, 1.63, 10.72], [-2.82, 1.62, 12.71], [-2.82, 1.61, 14.68], [-2.85, -0.02, 15.66], [-1.41, 0.79, 16.61], [-5.63, 4.9, 6.72], [-5.63, 4.88, 8.82], [-2.81, 3.25, 9.76], [-4.22, 4.07, 10.72], [-4.22, 4.08, 12.73], [-4.23, 4.09, 14.72], [-4.19, 2.42, 15.66], [-2.77, 3.17, 16.64], [-4.22, -2.41, 6.72], [-4.22, -2.44, 8.82], [-4.22, 5.69, 9.76], [-5.63, 6.5, 10.72], [-5.63, 6.51, 12.72], [-5.63, 6.51, 14.71], [-5.63, 4.93, 15.71], [-4.15, 5.74, 16.71], [-1.4, 2.46, 6.72], [-1.41, 2.44, 8.82], [-8.44, 3.25, 9.76], [-7.04, -5.69, 10.72], [-7.01, -5.71, 12.72], [-6.99, -5.74, 14.72], [-9.81, 2.41, 15.71], [-8.34, 3.24, 16.69], [-2.81, 4.9, 6.72], [-2.81, 4.88, 8.82], [-7.04, -4.06, 9.76], [-1.41, 4.07, 10.72], [-1.41, 4.06, 12.72], [-1.41, 4.06, 14.71], [-1.4, 2.42, 15.61], [-7.1, -4.15, 16.69], [-4.22, 7.34, 6.72], [-4.22, 7.32, 8.82], [-8.44, -1.62, 9.76], [-2.81, 6.5, 10.72], [-2.81, 6.5, 12.73], [-2.82, 6.5, 14.72], [-2.82, 4.86, 15.69], [-8.53, -1.59, 16.71], [-2.81, 0.02, 6.72], [-2.81, 0.0, 8.82], [-2.81, 8.13, 9.76], [-1.41, -0.81, 10.72], [-1.39, -0.82, 12.73], [-1.39, -0.82, 14.72], [-4.24, 7.33, 15.69], [-2.81, 8.04, 16.71], [-2.8, 6.5, 33.58], [-3.95, 5.32, 32.66], [-3.25, 8.08, 32.66], [-8.25, -1.22, 32.65], [-8.0, 3.27, 31.28], [-2.34, 4.83, 31.28], [-8.63, 0.42, 31.28], [-8.22, -1.23, 29.95], [-3.98, 5.3, 29.95], [-3.26, 8.11, 29.95], [-9.14, 2.03, 28.65], [-2.81, 6.5, 28.65], [-2.32, 4.89, 27.35], [-7.96, 3.23, 27.35], [-8.69, 0.41, 27.35], [-3.97, 5.24, 26.0], [-8.17, -1.19, 26.0], [-3.31, 8.14, 26.0], [-7.96, 3.23, 24.66], [-8.69, 0.41, 24.66], [-2.32, 4.89, 24.66], [-2.8, 6.5, 23.31], [-9.14, 2.03, 23.37], [-3.99, 5.28, 22.13], [-3.28, 8.14, 22.14], [-8.19, -1.22, 22.13], [-8.03, 3.27, 20.79], [-2.34, 4.84, 20.78], [-8.63, 0.42, 20.78], [-8.3, -1.2, 19.47], [-3.92, 5.35, 19.47], [-3.24, 8.04, 19.47], [-2.81, 6.5, 18.3], [-1.4, 1.62, 33.58], [-2.55, 0.44, 32.66], [-1.84, 3.2, 32.66], [-6.84, -6.1, 32.65], [-6.59, -1.61, 31.28], [-0.93, -0.05, 31.28], [-7.23, -4.46, 31.28], [-6.81, -6.11, 29.95], [-2.57, 0.42, 29.95], [-1.85, 3.24, 29.95], [-7.73, -2.85, 28.65], [-1.4, 1.62, 28.65], [-0.91, 0.02, 27.35], [-6.55, -1.65, 27.35], [-7.29, -4.47, 27.35], [-2.56, 0.36, 26.0], [-6.76, -6.07, 26.0], [-1.91, 3.26, 26.0], [-6.55, -1.65, 24.66], [-7.29, -4.47, 24.66], [-0.91, 0.02, 24.66], [-1.4, 1.62, 23.32], [-7.74, -2.84, 23.37], [-2.56, 0.43, 22.1], [-1.87, 3.25, 22.14], [-6.81, -6.09, 22.12], [-6.59, -1.6, 20.74], [-0.93, -0.04, 20.74], [-7.21, -4.43, 20.79], [-6.87, -6.05, 19.45], [-2.51, 0.52, 19.42], [-1.83, 3.26, 19.5], [-1.38, 1.74, 18.37], [-4.92, -2.04, 33.58], [-6.06, -3.21, 32.66], [-5.36, -0.45, 32.66], [-3.32, -2.44, 32.65], [-3.07, 2.05, 31.28], [-4.45, -3.7, 31.28], [-3.71, -0.8, 31.28], [-3.29, -2.45, 29.95], [-6.09, -3.23, 29.95], [-5.37, -0.42, 29.95], [-4.21, 0.81, 28.65], [-4.92, -2.04, 28.65], [-4.43, -3.64, 27.35], [-3.03, 2.01, 27.35], [-3.77, -0.81, 27.35], [-6.08, -3.29, 26.0], [-3.24, -2.41, 26.0], [-5.43, -0.4, 26.0], [-3.03, 2.01, 24.66], [-3.77, -0.81, 24.66], [-4.43, -3.64, 24.66], [-4.92, -2.03, 23.32], [-4.21, 0.81, 23.37], [-6.08, -3.24, 22.13], [-5.37, -0.42, 22.11], [-3.27, -2.43, 22.13], [-3.09, 2.07, 20.76], [-4.43, -3.72, 20.79], [-3.68, -0.78, 20.75], [-3.29, -2.47, 19.51], [-6.01, -3.2, 19.45], [-5.32, -0.51, 19.42], [-4.83, -2.1, 18.37], [-6.32, 2.84, 33.58], [-7.47, 1.66, 32.66], [-6.77, 4.42, 32.66], [-4.73, 2.43, 32.65], [-4.48, 6.93, 31.28], [-5.86, 1.17, 31.28], [-5.12, 4.08, 31.28], [-4.7, 2.43, 29.95], [-7.5, 1.64, 29.95], [-6.78, 4.46, 29.95], [-5.62, 5.68, 28.65], [-6.32, 2.84, 28.65], [-5.84, 1.24, 27.35], [-4.44, 6.88, 27.35], [-5.17, 4.07, 27.35], [-7.49, 1.58, 26.0], [-4.65, 2.46, 26.0], [-6.83, 4.48, 26.0], [-4.44, 6.88, 24.66], [-5.17, 4.07, 24.66], [-5.84, 1.24, 24.66], [-6.32, 2.84, 23.32], [-5.62, 5.69, 23.37], [-7.49, 1.62, 22.14], [-6.79, 4.45, 22.13], [-4.7, 2.43, 22.1], [-4.47, 6.94, 20.78], [-5.86, 1.15, 20.75], [-5.12, 4.08, 20.74], [-4.81, 2.44, 19.42], [-7.52, 1.66, 19.51], [-6.79, 4.38, 19.45], [-6.43, 2.81, 18.37]], "largest_force_eV_per_A": 0.078}, "run_times": ["structure search with the learned potential PET-MAD and D3 (236 atoms): 687 s on 16 vCPUs (AMD EPYC).", "r²SCAN+rVV10 relaxation of a slab in our DFT code, 4 runs (104 to 236 atoms): 54 to 1,537 s each on 16 vCPUs (AMD EPYC, Intel Xeon).", "r²SCAN+rVV10 single point of a slab in our DFT code, 2 runs (236 atoms): 620 to 738 s each on 60 vCPUs (Intel Xeon).", "r²SCAN+rVV10 single point of a slab in our DFT code, 2 runs (104 atoms): 225 to 230 s each on 16 vCPUs (AMD EPYC, Intel Xeon).", "r²SCAN+rVV10 relaxation of a slab in our DFT code (132 atoms): 1,052 s on 16 vCPUs (Intel Xeon).", "r²SCAN+rVV10 single point of a slab in our DFT code (132 atoms): 1,056 s on 16 vCPUs (Intel Xeon)."]}